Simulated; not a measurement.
{"formula": "TiBr4", "space_group": "Pa-3", "property": "relaxed structure and ground state", "method": {"name": "BEEF-vdW", "program": "VASP 6.6.1", "in_general": "The crystal is relaxed with density functional theory in VASP, a plane-wave PAW code, using BEEF-vdW, a nonlocal van der Waals functional that was trained on molecules, solids and surfaces, with spin. DFT starts from a learned potential's guess (PET-MAD or PET-OMat) where that lies near the starting structure, and from the starting structure too where the guess goes far. A few collinear magnetic orders are tried wherever a moment survives, and the relaxation keeps the starting symmetry unless such an order lowers it. All this is at 0 K, for perfectly ordered crystals, without zero-point energy, spin–orbit coupling or a Hubbard U. VASP gives the energies, forces and stresses, and our own optimiser moves the atoms and the cell, with the stress corrected for the finite cutoff."}, "structure": {"cell": {"a": 11.857}, "sites": [["Ti", "8c", 0.1305, 0.1305, 0.1305], ["Br", "8c", 0.2446, 0.2446, 0.2446], ["Br", "24d", 0.013, 0.2448, 0.0196]], "relaxed_in": "BEEF-vdW", "starting_structure": "a measured one from the Crystallography Open Database", "before_relaxation": {"space_group": "Pa-3", "cell": {"a": 11.258}, "sites": [["Ti", "8c", 0.1311, 0.1311, 0.1311], ["Br", "8c", 0.248, 0.248, 0.248], ["Br", "24d", 0.0094, 0.2482, 0.0165]]}}, "values": {"volume_Å3_per_atom": 41.67, "density_g_per_cm3": 2.93, "formation_energy_eV_per_atom": -1.268, "band_gap_eV": 2.69, "least_direct_gap_eV": 2.69, "magnetic_order": "none"}, "measured": ["Measured at an unlisted temperature: a = 11.258 Å (Zhurnal Neorganicheskoi Khimii 35, 882, 1990; COD 1535632). The relaxed volume is 16.8% larger. In the measured cell, the relaxed fractional coordinates put every atom within 0.07 Å of its measured place. One Ti atom's 4 nearest Br in the measured crystal lie at a mean of 2.29 Å, and in the relaxed one the same atoms lie at a mean of 2.35 Å. Either the calculation or the measurement may be at fault, since published coordinates are often much less sure than the cell."], "notes_on_the_results": {"notes": ["Relaxed TiBr₄: space group Pa-3, 40 atoms in the primitive cell, 41.67 Å³ per atom, 2.93 g/cm³", "Neighbours: Ti has 4 Br (1 at 2.34 and 3 at 2.35 Å) [TiBr₄ tetrahedron]. Br1 has 1 Ti at 2.34 Å. Br2 has 1 Ti at 2.35 Å.", "The strongest bonds, judged by their lengths, form separate TiBr₄ groups, and the shortest contact between those is Br–Br at 4.24 Å.", "Formation energy: −1.268 eV per atom, from hcp Ti (space group P6_3/mmc) and solid Br₂ (space group Cmce).", "Magnetism: no moments survive from a start with parallel spins.", "Band gap (BEEF-vdW): 2.69 eV, direct, at Γ."]}, "run_times": {"this_calculation": ["The learned potential PET-MAD, first guess at the structure, which DFT may not use (40 atoms): 17 s on 4 vCPUs (AMD EPYC).", "VASP, BEEF-vdW single point (40 atoms, 4 k-points, spin-polarised, light settings): 4.5 min on 32 vCPUs (AMD EPYC).", "The learned potential PET-OMat, finite-difference Hessian to precondition DFT's relaxation, 2 runs (40 atoms): 12 to 13 s each on 4 vCPUs (AMD EPYC).", "VASP, BEEF-vdW relaxation, 2 runs (40 atoms): 15 min (4 k-points, 4 steps) and 18 min (3×3×3 k-mesh, 3 steps) on 32 vCPUs (AMD EPYC).", "VASP, BEEF-vdW single point with band energies (40 atoms, 2×2×2 k-mesh, bands at 8 k-points): 12 min on 32 vCPUs (AMD EPYC).", "Together these used 27 vCPU-hours."]}}